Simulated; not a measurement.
{"title": "Later ligand exchange, on hydroxylated α-Al₂O₃(0001), with 15.3 bridging OH per nm²: first SiH₃(NiPr₂) binds at O–H and loses NiPr₂ as HNiPr₂; and in this step the grafted group loses H as H₂ to another O–H", "sort": "later ligand exchange", "process": "Steps of this sort occur in a precursor's half-cycle of atomic layer deposition. These molecules and this surface are one of many combinations that were calculated for comparison, and need not be a working process.", "equation": "O–H* + O–SiH₃* → (O)₂SiH₂* + H₂", "notation": "A star marks what is bound to the surface. The atoms before a grafted atom count the surface's hydrogens that its ligands have taken, and it may be bonded to more. NiPr₂ is diisopropylamido.", "surface": "hydroxylated α-Al₂O₃(0001), with 15.3 bridging OH per nm², carrying the product of O–H* + SiH₃(NiPr₂) → O–SiH₃* + HNiPr₂. Its Si atom is bonded to one O of the face's own", "molecules": ["SiH₃(NiPr₂), (diisopropylamino)silane (DIPAS)", "H₂, hydrogen"], "series": [{"series": "on several surfaces: first SiH₃(NiPr₂) binds at X–H and loses NiPr₂ as HNiPr₂; and in this step the grafted group loses H as H₂ to another X–H", "what_changes": "the surface", "here": "hydroxylated α-Al₂O₃(0001), with 15.3 bridging OH per nm²"}], "method": {"slab": "The slab was cut from the bulk crystal, with 4 Al–O₃–Al layers, of which the lowest is held. Each outer Al was replaced by three H. Its back is bare and relaxed. The cell has r²SCAN+rVV10's own lattice constants. For this record DFT relaxed all but the 35 held atoms of the slab's 157 (Al₄₉SiH₂₃O₈₄), in a periodic cell of 12.58 by 12.58 Å at 120° (1.37 nm²) that is 25 Å high.", "dft": "Plane-wave PAW DFT in our DFT code, with a cutoff of 540 eV (around which the plane waves fade out), the Γ point alone, Gaussian smearing of 0.01 eV and a dipole correction. Each gas is one molecule in a box, at the same cutoff. Structures were converged on r²SCAN+rVV10's own forces, to 0.03 eV/Å unless a doubt says otherwise, by our optimiser, in which a learned potential only chooses the next point. Each energy is then a single point with a search for lower electronic states, magnetic ones included. The values in HSE06-D3(BJ), rev-vdW-DF2, RPBE and ωB97M-V are such single points on r²SCAN+rVV10's structures, and not those methods' own minima or saddles. RPBE has no dispersion term, so can put a state that dispersion binds, as it does a large adsorbed molecule, far too high.", "search": "Paths were searched with the potential PET-MAD (PET-MAD-S 1.6, learned from r²SCAN without spin), with D3(BJ) added. From 27 choices of reacting atoms it relaxed 211 poses with the bonds half made, tried to climb from 26 of them to saddles, and drove the bonds from 20 other starts, and found 36 paths, repeats included. The choices were of these sorts: at an OH bonded to two Al, with that group's own hydrogen; at an OH bonded to two Al, with the proton of a neighbour, an OH bonded to two Al. A second learned potential made 141 further searches for saddles. 4 of the lowest paths were then tried in DFT. The record gives one that runs downhill from the gas if there is one, and otherwise the lowest, preferring those without side reactions. Each saddle has a negative curvature in DFT, and was followed down on both sides. A lower path, or another reaction altogether, may exist.", "zero_point_terms": "They are harmonic, from the vibrations of 9 atoms at and around the reacting bonds, with all the others held. Each is for r²SCAN+rVV10's own states, and needn't suit a method whose value is between others.", "warnings": "The optimiser's points go through the program's interface for dynamics, which can warn of a trajectory's energy whenever the search jumps to an unrelated structure. A real change of electronic state at a given structure shows against its single point, and is then listed as a doubt."}, "known_errors": ["This sort of step missed our check against measurements. Against 4 measured apparent activation energies, of silanes with silica's OH and of water with Al–CH₃, with zero-point terms added, r²SCAN+rVV10 was off by 0.27 eV on average (31% of their mean size), and too low in 2. On the same structures the error was 0.26 eV (30%) in HSE06-D3(BJ), 0.28 eV (33%) in rev-vdW-DF2, 0.48 eV (56%) in RPBE. Of 5 differences over 0.3 eV between those cases, r²SCAN+rVV10 had the right sign in 3, and was off by 0.45 eV (55%) on average. One reference was measured in supercritical CO₂, and one is our slope through two measured rates. No barrier of a metal precursor, or on a nitride, was checked. As a rough test of energies, one molecule's ligand exchanges in r²SCAN+rVV10 released this share of a whole cycle's measured heat, which includes the film's condensation: 72% for Al₂O₃.", "In 97 random steps of this kind, searched with one potential, a second search with twice the tries found a path more than 0.1 eV lower, or one with no barrier, in 16, where barriers averaged 0.9 eV. Three slower ones hadn't ended, and neither search can find a mechanism that wasn't among its routes.", "On our structures, mostly of non-metals, VASP's single points repeated 133 of r²SCAN+rVV10's barriers to 0.008 eV on average (1% of their mean size), and 159 reaction energies to 0.012 eV (1%). A finer k-mesh moved such values by under 0.01 eV on average (under 1%), and by 0.17 eV at most.", "Energies are electronic ones, extrapolated to no smearing, with no zero-point, thermal or entropy terms and no spin–orbit coupling. They hold for this slab and coverage, and the slab's size wasn't varied for this case."], "reacting_bonds": {"site_and_mechanism": "at an OH bonded to two Al, with that group's own hydrogen", "bonds_to_form": ["H140–H155", "Si154–O121"], "bonds_to_break": ["O121–H140", "Si154–H155"]}, "outcome": "One saddle was found on the path.", "values": [{"quantity": "barrier", "definition": "The energy of the saddle less that of the surface before the step. The path itself starts 0.08 eV above the latter, and no barrier between those two was calculated.", "eV": {"r²SCAN+rVV10": 1.37, "HSE06-D3(BJ)": 1.37, "rev-vdW-DF2": 1.34, "RPBE": 1.41, "ωB97M-V": 1.52}, "agreement": "The slab's 4 methods with dispersion span 0.18 eV, or 13% of r²SCAN+rVV10's value.", "zero_point_term_to_add_eV": {"r²SCAN+rVV10": -0.11}}, {"quantity": "reverse barrier", "definition": "The energy of the saddle less that of the path's end.", "eV": {"r²SCAN+rVV10": 1.7, "HSE06-D3(BJ)": 1.7, "rev-vdW-DF2": 1.71, "RPBE": 1.82, "ωB97M-V": 1.87}, "agreement": "The slab's 4 methods with dispersion span 0.17 eV, or 10% of r²SCAN+rVV10's value.", "zero_point_term_to_add_eV": {"r²SCAN+rVV10": 0.04}}, {"quantity": "reaction energy", "definition": "The energy of the products apart less that of the surface before the step. It's negative where the step releases energy. The surface after was relaxed from this path's end, and may not be in its lowest form.", "eV": {"r²SCAN+rVV10": -0.26, "HSE06-D3(BJ)": -0.23, "rev-vdW-DF2": -0.3, "RPBE": -0.43, "ωB97M-V": -0.26}, "agreement": "The slab's 4 methods with dispersion agree on the sign, and span 0.07 eV, or 27% of r²SCAN+rVV10's value. RPBE, without dispersion, has the same sign as r²SCAN+rVV10.", "zero_point_term_to_add_eV": {"r²SCAN+rVV10": -0.23}}, {"quantity": "reaction energy to the lowest product found", "definition": "The same equation's energy, to the lowest product of a separate search over sites and conformers, which a learned potential proposed and DFT relaxed. No path to that product was calculated. This case's series take this value. Its route or site, before it relaxed: with the Si set on three O of the face's, in a search over the places beside its anchor. In it O133 is bonded to Si154, Al107 and Al105; Si154 is bonded to H156, H157, O114 and O133.", "eV": {"r²SCAN+rVV10": -0.32, "HSE06-D3(BJ)": -0.28, "rev-vdW-DF2": -0.34, "RPBE": -0.41, "ωB97M-V": -0.32}, "agreement": "The slab's 4 methods with dispersion agree on the sign, and span 0.06 eV, or 19% of r²SCAN+rVV10's value. RPBE, without dispersion, has the same sign as r²SCAN+rVV10."}, {"quantity": "reaction energy before anything leaves", "definition": "The energy of the path's end less that of the surface before the step.", "eV": {"r²SCAN+rVV10": -0.33, "HSE06-D3(BJ)": -0.33, "rev-vdW-DF2": -0.37, "RPBE": -0.41, "ωB97M-V": -0.35}, "agreement": "The slab's 4 methods with dispersion agree on the sign, and span 0.04 eV, or 12% of r²SCAN+rVV10's value. RPBE, without dispersion, has the same sign as r²SCAN+rVV10.", "zero_point_term_to_add_eV": {"r²SCAN+rVV10": -0.16}}, {"quantity": "desorption energy of what leaves", "definition": "The energy of the products apart less that of the path's end. It includes the surface's relaxation afterwards, and no barrier to it was searched for.", "eV": {"r²SCAN+rVV10": 0.08, "HSE06-D3(BJ)": 0.1, "rev-vdW-DF2": 0.08, "RPBE": -0.02, "ωB97M-V": 0.09}, "agreement": "The slab's 4 methods with dispersion agree on the sign, and span 0.02 eV.", "zero_point_term_to_add_eV": {"r²SCAN+rVV10": -0.07}}], "rate_constants": {"about": "log₁₀ of rates in s⁻¹ over one saddle at one site, by harmonic transition-state theory. Each takes its method's energies, and r²SCAN+rVV10's quantum vibrations of the atoms that the zero-point terms cover, with those under 50 cm⁻¹ raised to that. The spread is that of the methods with dispersion. It isn't the whole error, since tunnelling, other paths, anharmonic motion and the other atoms' entropy are left out. None is given where a barrier is too low for the theory, or from a molecule that the method binds by under 3kT. They haven't been checked against measurements, and aren't rates of growth or etching.", "tables": [{"of": "From the surface before the step over the saddle.", "rates": [{"celsius": 100, "log10_per_second": {"r²SCAN+rVV10": -4.7, "HSE06-D3(BJ)": -4.6, "rev-vdW-DF2": -4.2, "RPBE": -5.2, "ωB97M-V": -6.7}, "spread_in_decades": 2.5}, {"celsius": 200, "log10_per_second": {"r²SCAN+rVV10": -1.1, "HSE06-D3(BJ)": -1.1, "rev-vdW-DF2": -0.7, "RPBE": -1.5, "ωB97M-V": -2.7}, "spread_in_decades": 2.0}, {"celsius": 300, "log10_per_second": {"r²SCAN+rVV10": 1.2, "HSE06-D3(BJ)": 1.2, "rev-vdW-DF2": 1.5, "RPBE": 0.9, "ωB97M-V": -0.1}, "spread_in_decades": 1.6}, {"celsius": 400, "log10_per_second": {"r²SCAN+rVV10": 2.8, "HSE06-D3(BJ)": 2.9, "rev-vdW-DF2": 3.1, "RPBE": 2.6, "ωB97M-V": 1.7}, "spread_in_decades": 1.4}]}]}, "states": {"about": "All of these are r²SCAN+rVV10's, unless a key names another method. An atom's number is its place in the cell, and a bonded neighbour is any atom within about 1.3 times the sum of the covalent radii, which at a saddle can be a mere contact. Energies count from the surface before the step, with any arriving gas far away. An imaginary wavenumber is from DFT's curvature along a direction that the optimiser's model gave, so its size is a lower limit. Stiff vibrations are the harmonic ones above 1300 cm⁻¹, of the atoms around the reacting bonds alone. A slab's gap and edges are those of the whole thin slab at its k-points, surface states and underside included, so they aren't the material's own. Where a molecule has no bound empty level, its LUMO is a state of its box. The dipole is the whole cell's, and is positive where its positive end is on top.", "in_order": [{"state": "the surface before the step", "is": "a minimum", "energy_eV": 0.0, "lengths_Å": {"H140–H155": 3.65, "Si154–O121": 3.21, "O121–H140": 0.96, "Si154–H155": 1.49}, "stiff_vibrations_per_cm": [2165, 2184, 2201, 3809], "bonded_neighbours_Å": {"O121": "H140 0.96, Al107 1.82, Al100 1.90", "H140": "O121 0.96", "Si154": "H155 1.49, H156 1.49, H157 1.49, O114 1.63", "H155": "Si154 1.49"}, "bader_charges_e": {"O121": -1.46, "H140": 0.58, "Si154": 2.96, "H155": -0.71}, "gap_eV": {"r²SCAN+rVV10": 5.16, "HSE06-D3(BJ)": 5.84}, "band_edges_from_the_vacuum_eV": {"r²SCAN+rVV10": {"highest_filled": -5.83, "lowest_empty": -0.67}, "HSE06-D3(BJ)": {"highest_filled": -6.58, "lowest_empty": -0.74}}, "dipole_e_Å": 0.64}, {"state": "the path's start", "is": "a minimum", "energy_eV": 0.08, "lengths_Å": {"H140–H155": 2.63, "Si154–O121": 3.0, "O121–H140": 0.96, "Si154–H155": 1.48}}, {"state": "the saddle", "is": "a saddle", "energy_eV": 1.37, "lengths_Å": {"H140–H155": 1.05, "Si154–O121": 1.88, "O121–H140": 1.21, "Si154–H155": 1.73}, "angles_deg": {"O121–H140–H155": 143, "Si154–H155–H140": 77, "H140–O121–Si154": 67, "H155–Si154–O121": 73}, "imaginary_wavenumber_per_cm": 1268, "stiff_vibrations_per_cm": [1768, 1851, 2100, 2172], "bonded_neighbours_Å": {"O121": "H140 1.21, Al107 1.86, Al100 1.99, Si154 1.88", "H140": "O121 1.21, Si154 1.80", "Si154": "H157 1.49, H156 1.50, H155 1.73, H140 1.80, O114 1.68, O121 1.88, O128 2.26", "H155": "Si154 1.73"}, "bader_charges_e": {"O121": -1.57, "H140": 0.45, "Si154": 3.05, "H155": -0.55}, "gap_eV": {"r²SCAN+rVV10": 5.24, "HSE06-D3(BJ)": 5.82}, "dipole_e_Å": 0.38, "other_bonds_since_the_reactants": "O128–Si154 formed"}, {"state": "the path's end", "is": "a minimum", "energy_eV": -0.33, "lengths_Å": {"H140–H155": 0.75, "Si154–O121": 1.65, "O121–H140": 3.43, "Si154–H155": 3.96}, "stiff_vibrations_per_cm": [2177, 2217, 4346], "bonded_neighbours_Å": {"O121": "Si154 1.65, Al107 1.84, Al100 2.04", "H140": "H155 0.75", "Si154": "H156 1.48, H157 1.49, O114 1.63, O121 1.65, Al100 2.64", "H155": "H140 0.75"}, "bader_charges_e": {"O121": -1.7, "H140": 0.02, "Si154": 3.09, "H155": -0.02}, "gap_eV": {"r²SCAN+rVV10": 5.32, "HSE06-D3(BJ)": 5.99}, "dipole_e_Å": 0.56}, {"state": "the surface after the step", "is": "a minimum", "lengths_Å": {"Si154–O121": 1.65}, "stiff_vibrations_per_cm": [2178, 2218], "bonded_neighbours_Å": {"O121": "Si154 1.65, Al107 1.84, Al100 2.04", "Si154": "H156 1.48, H157 1.49, O114 1.63, O121 1.65, Al100 2.64"}, "bader_charges_e": {"O121": -1.7, "Si154": 3.09}, "gap_eV": {"r²SCAN+rVV10": 5.27, "HSE06-D3(BJ)": 5.95}, "band_edges_from_the_vacuum_eV": {"r²SCAN+rVV10": {"highest_filled": -5.93, "lowest_empty": -0.66}, "HSE06-D3(BJ)": {"highest_filled": -6.68, "lowest_empty": -0.73}}, "dipole_e_Å": 0.56}, {"state": "the leaving gas", "is": "a molecule of H₂", "lengths_Å": {"H140–H155": 0.74}, "stiff_vibrations_per_cm": [4428], "bonded_neighbours_Å": {"H140": "H155 0.74", "H155": "H140 0.74"}, "bader_charges_e": {"H140": 0.0, "H155": 0.0}, "homo_lumo_gap_eV": {"r²SCAN+rVV10": 10.91, "HSE06-D3(BJ)": 11.49}}]}, "structures": {"about": "Positions in Å of the reacting groups and the atoms that hold them, with the vacuum along +z. The slab is periodic in its plane, so two bonded atoms may be printed a cell apart. The minima and saddles are r²SCAN+rVV10's.", "the path's start": "Al100 1.81 5.21 11.42; Al107 -0.89 4.68 11.73; O114 1.60 6.70 12.68; O121 0.65 4.34 12.61; O128 3.20 4.66 12.61; H140 1.07 3.54 12.95; Si154 1.59 6.62 14.31; H155 1.47 5.27 14.90; H156 2.84 7.22 14.87; H157 0.47 7.45 14.84", "the saddle": "Al100 1.80 5.21 11.26; Al107 -0.90 4.70 11.74; O114 1.58 6.61 12.60; O121 0.68 4.39 12.68; O128 3.15 4.66 12.60; H140 1.10 3.81 13.66; Si154 1.52 5.55 13.90; H155 1.59 3.96 14.58; H156 2.70 5.93 14.75; H157 0.34 5.93 14.72", "the path's end": "Al100 1.82 5.18 11.30; Al107 -0.89 4.71 11.74; O114 1.60 6.64 12.71; O121 0.62 4.41 12.75; O128 3.18 4.65 12.54; H140 -0.72 2.27 15.08; Si154 1.15 5.54 13.83; H155 -0.95 2.71 15.63; H156 2.17 5.08 14.79; H157 0.05 6.09 14.67"}, "run_times": ["search for the lowest product with the learned potential PET-MAD and D3(BJ), 2 runs (157 to 179 atoms): 530 to 620 s each on 16 vCPUs (AMD EPYC).", "first guesses at the step's saddles with the learned potential PET-MAD and D3(BJ), 2 runs (157 to 179 atoms): 689 to 835 s each on 16 vCPUs (AMD EPYC).", "relaxations with a learned potential, and not DFT, 2 runs (155 to 157 atoms): 12 to 39 s each on one shared H100.", "checks of the proposed structures with the learned potential PET-MAD and D3(BJ), 3 runs (157 to 179 atoms): 50 to 152 s each on 8 vCPUs (AMD EPYC).", "r²SCAN+rVV10 relaxation in our DFT code, with the learned potential PET-MAD choosing the steps, 13 runs (154 to 157 atoms): 30 to 160 s each on 16 vCPUs (AMD EPYC, Intel Xeon).", "r²SCAN+rVV10 single point in our DFT code, with a search for lower electronic states, 16 runs (154 to 157 atoms): 39 to 169 s each on 16 vCPUs (AMD EPYC, Intel Xeon).", "r²SCAN+rVV10 relaxation of a molecule in our DFT code, with the learned potential PET-MAD choosing the steps, 2 runs (2 to 25 atoms): 40 to 45 s each on 8 vCPUs (AMD EPYC, Intel Xeon).", "r²SCAN+rVV10 single point of a molecule in our DFT code, with a search for lower electronic states, 2 runs (2 to 25 atoms): 46 to 52 s each on 8 vCPUs (AMD EPYC, Intel Xeon).", "relaxations with the learned potential PET-MAD and D3(BJ), 2 runs (155 to 157 atoms): 81 to 182 s each on 16 vCPUs (AMD EPYC, Intel Xeon).", "search for the step's paths with the learned potential PET-MAD and D3(BJ) (157 atoms): 3,274 s on 16 vCPUs (Intel Xeon).", "searches for saddles and their ends with a learned potential, and not DFT, 3 runs (157 atoms): 14 to 135 s each on one shared H100.", "turning groups about their bonds, with no energies: 2 s on 4 vCPUs (AMD EPYC).", "r²SCAN+rVV10 search for saddles and their ends in our DFT code, with the learned potential PET-MAD choosing the steps (157 atoms): 905 s on 16 vCPUs (AMD EPYC).", "rev-vdW-DF2 single point in our DFT code, with a search for lower electronic states, 2 runs (155 to 157 atoms): 70 to 222 s each on 16 vCPUs (Intel Xeon).", "RPBE single point in our DFT code, with a search for lower electronic states, 2 runs (155 to 157 atoms): 26 to 53 s each on 16 vCPUs (AMD EPYC, Intel Xeon).", "HSE06-D3(BJ) single point in our DFT code, with a search for lower electronic states (155 atoms): 14 s on one H100.", "ωB97M-V single point in our DFT code, with a search for lower electronic states (155 atoms): 22 s on one H100.", "rev-vdW-DF2 single point of a molecule in our DFT code, with a search for lower electronic states (2 atoms): 17 s on 8 vCPUs (Intel Xeon).", "RPBE single point of a molecule in our DFT code, with a search for lower electronic states (2 atoms): 8 s on 8 vCPUs (Intel Xeon).", "HSE06-D3(BJ) single point of a molecule in our DFT code, with a search for lower electronic states (2 atoms): 14 s on 8 vCPUs (Intel Xeon).", "ωB97M-V single point of a molecule in our DFT code, with a search for lower electronic states (2 atoms): 51 s on 8 vCPUs (Intel Xeon).", "HSE06-D3(BJ) single point in our DFT code, with a search for lower electronic states (157 atoms): 246 s on 16 vCPUs (AMD EPYC).", "ωB97M-V single point in our DFT code, with a search for lower electronic states (157 atoms): 560 s on 16 vCPUs (AMD EPYC).", "rev-vdW-DF2 single points on 3 structures in our DFT code, with a search for lower electronic states (157 atoms): 275 s on 16 vCPUs (Intel Xeon).", "RPBE single points on 3 structures in our DFT code, with a search for lower electronic states (157 atoms): 161 s on 16 vCPUs (Intel Xeon).", "HSE06-D3(BJ) single points on 3 structures in our DFT code, with a search for lower electronic states (157 atoms): 46 s on one H100.", "ωB97M-V single points on 3 structures in our DFT code, with a search for lower electronic states (157 atoms): 2,700 s on 16 vCPUs (Intel Xeon).", "r²SCAN+rVV10 force constants by finite differences in our DFT code, 4 runs (155 to 157 atoms): 749 to 1,277 s each on 16 vCPUs (AMD EPYC, Intel Xeon).", "r²SCAN+rVV10 force constants by finite differences in our DFT code (2 atoms): 34 s on 8 vCPUs (Intel Xeon)."]}